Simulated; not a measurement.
{"film": "amorphous In–Ga–Zn oxide (In:Ga:Zn = 2:1:1)", "defect": "one H in an oxygen vacancy", "method": "Plane-wave PAW DFT in VASP 6.6.1, with the potentials In_d, Ga_d_GW, Zn, O and H, at 450 eV, in a periodic amorphous cell of about 72 metal atoms, made self-consistent at the one k-point (¼, ¼, ¼). Each run begins with a rough one in PBEsol, which in a charged cell gives a BRMIX warning, as it starts from neutral atoms. Every run is a single point at a structure that r²SCAN relaxed in our DFT code, in a cell that a learned potential had quenched. A defect's structure is a minimum from a search about one site. It needn't be the lowest there, nor its charge the stable one. The cell has one defect for about 100 O, and a uniform background cancels any charge. Its O are matched to the perfect film's by the least movement, which also names any vacant site, and a distance from the defect is from the nearest of that site and its H. r²SCAN and LAK are meta-GGAs, and HSE06 is a screened hybrid. A shift is a core electron's binding energy, as XPS sees it, less its element's mean in the perfect cell. An initial-state shift has no hole, and is that of the depth of r²SCAN's 1s level, for the metals too. A shift with the hole comes from the cost in total energy of taking an electron from one atom's O 1s, In 3d, Ga 2p or Zn 2p shell and out of the cell, while the valence electrons relax, without spin, and the atoms and the other core electrons are held. That cost less the 1s level's depth is set against its mean over eight O, or two atoms of that metal, drawn at random from the perfect cell, and the difference is added to the initial-state shift. A defect's cell is aligned with the perfect one on the levels of the half of the atoms that lie furthest from the defect. The atoms described are any hydroxyl's O, the nearest metal to any H on metal and, where electrons are trapped, the nearby metal or pair of metals whose spheres gain most s electrons in r²SCAN. Beside an H, those must also match the metals that hold the electrons in our DFT code. If that leaves no O or no metal, the most changed one is added, which is that within 4 Å whose 1s level the defect moves most, up or down. In, Ga and Zn count as bonded to O within 2.65, 2.35 and 2.5 Å, and to H within 2.45, 2.2 and 2.25, and H to O within 1.3.", "film's_making": "The film is modelled by 8 cubic, periodic and stoichiometric cells of 171 atoms, with no surface and no hydrogen of their own. A learned potential cooled each from a melt, at 10 K/ps from 1,900 to 700 K, at no pressure. r²SCAN relaxed the cells to zero pressure, though a cube keeps a shear stress of about 1 GPa, and aged them: it put a vacancy (neutral, and +2) or a proton at each O, or a hydride beside each metal atom, relaxed, undid that and relaxed again, and kept any form that was over 0.04 eV lower with no O–O or metal–metal bond. A wider search can still find lower ones. A sputtered or ALD film isn't made so, and its structure may differ.", "known_errors": "An initial-state shift can have the wrong sign beside a defect: in our first 450 or so defects, r²SCAN's hole added 0.4 to 1.0 eV at a hydroxyl, and took 0.3 to 1.0 eV from a metal with trapped electrons, 0.2 ± 0.1 from a hydride's metal and 0.1 ± 0.2 from an O beside a vacancy. Beside a charged defect that was alone, with no free carriers, the shifts would be roughly 0.2 eV higher for each positive charge and lower for each negative one, which can be 100% of them, and that isn't added. The few drawn atoms leave the zero of the shifts with a hole unsure by about 0.04 eV, or 8% of a shift of 0.5 eV. In five defects' cells, a cutoff of 600 eV or four k-points moved r²SCAN's shifts by at most 0.01 eV, or 2% of their mean size. Between gases, such shifts were within about 5% of those of PySCF with all electrons, though each metal had only two or three gases. No larger cell was tried, and no second code has repeated a film.", "lab_check": "Against hydroxyls' measured O 1s shifts in eight crystalline hydroxides and oxyhydroxides, r²SCAN's were 14% (0.16 eV) off on average, mostly too small, which passes our bar of 25%. LAK's and HSE06's were 12% off. In amorphous InGaZnO₄, ZnGa₂O₄ and ZnAl₂O₄, seven separations of O 1s from a metal's line, less the same in that metal's own oxide, were 92% (0.23 eV) off in r²SCAN, which misses that bar, though the sources themselves scatter by 0.1 to 0.3 eV. The shifts of metal–metal bonds in GaSe and InSe had the right sign and were 33% too small, but are too few for a test. No shift at a vacancy or a hydride was checked.", "series": "XPS shifts: single H atoms in oxygen vacancies in amorphous In–Ga–Zn oxide (In:Ga:Zn = 2:1:1)", "cell": {"name": "cell 5, site 77", "atoms_with_no_defect": "In36 Ga18 Zn18 O99", "side_Å": 13.19, "film's_density_g/cm³": 6.1}, "charge": "+1", "hydrogen_is": "H on metal", "metals_about_the_vacant_site_in_the_perfect_film": "In2Zn2", "atoms_within_4_Å_of_the_defect_or_described_below,_by_their_numbers_in_this_cell,_xyz_in_Å": "the vacant site: 0.08 0.08 -0.19; H 170: 0.00 0.00 0.00; Zn 68: 1.47 -1.05 0.68; In 24: -0.02 1.49 1.51; In 13: -1.89 -0.62 -0.92; Zn 60: 0.57 0.89 -2.49; O 93: -1.31 0.77 -2.40; O 151: 1.76 0.33 2.17; O 143: -1.08 2.72 0.09; O 158: -1.51 0.33 2.50; O 124: 1.54 -2.48 -0.54; O 96: 0.29 -1.97 2.30; O 119: 1.53 2.32 -1.82; O 130: -2.25 -2.20 0.38; O 84: 3.26 -0.29 -0.31; Zn 57: -1.68 -1.73 2.22; O 83: -3.17 0.97 -0.13; O 74: 1.65 2.94 0.82; O 111: 1.76 -0.41 -3.18; In 25: 3.11 1.81 -0.33; O 157: -1.38 -2.36 -2.34; In 10: -2.54 2.46 -1.56; Ga 48: 1.24 -0.89 3.52; In 3: 0.40 3.93 -0.88; In 5: 3.06 -1.91 -1.91", "atoms": [{"line": "O 1s of atom 93", "is": "the most changed O within 4 Å", "neighbours_(and_how_many_O_each_metal_has)": "Zn at 1.89 Å (3 O), Zn at 2.00 Å (4 O), In at 2.11 Å (5 O), In at 2.26 Å (6 O)", "from_the_defect_Å": 2.7, "in_the_perfect_film": "Zn at 1.95 Å (4 O), Zn at 1.97 Å (4 O), In at 2.13 Å (6 O), In at 2.21 Å (6 O)", "moved_from_there_Å": 0.06, "initial-state_shift_in_r²SCAN_eV": 0.88, "of_which_the_change_from_the_perfect_film_eV": 0.6, "shift_with_the_hole_eV": {"r²SCAN": 0.77, "LAK": 0.76, "HSE06": 0.77}}, {"line": "Zn 2p of atom 68", "is": "the nearest metal to an H on metal", "neighbours": "O at 1.88, 2.04, 2.18 and 2.21 Å; H at 1.93 Å; nearest metal Ga at 2.85 Å", "from_the_defect_Å": 1.93, "in_the_perfect_film": "O at 1.88, 1.99, 2.06, 2.23 and 2.27 Å; nearest metal Ga at 2.85 Å", "moved_from_there_Å": 0.03, "initial-state_shift_in_r²SCAN_eV": 0.71, "of_which_the_change_from_the_perfect_film_eV": 0.81, "shift_with_the_hole_eV": {"r²SCAN": 0.54, "LAK": 0.6, "HSE06": 0.55}}], "other_atoms_within_4_Å": {"columns": "the atom (and its neighbours), its distance from the defect in Å, its initial-state shift in r²SCAN, and the change in that from the perfect film, in eV", "rows": ["In 24 (5 O and 1 H, was 6 O) 2.12 0.56 0.49", "In 13 (5 O and 1 H, was 6 O) 2.19 0.54 0.49", "Zn 60 (3 O, was 4 O) 2.49 1.19 1.00", "O 151 (InGaZn2) 2.81 0.68 0.25", "O 143 (In4) 2.90 0.18 0.20", "O 158 (In2Zn2) 2.94 0.36 0.14", "O 124 (InGaZn) 2.96 -0.17 0.22", "O 96 (InGaZn2) 3.05 -0.07 0.12", "O 119 (In3Zn) 3.13 0.42 0.31", "O 130 (In2Zn2) 3.17 0.23 0.15", "O 84 (In2Zn2) 3.20 0.07 0.18", "Zn 57 (4 O) 3.28 -0.06 0.07", "O 83 (In3) 3.32 -0.29 0.14", "O 74 (In3Ga) 3.42 0.56 0.14", "O 111 (In2GaZn) 3.46 0.60 0.21", "In 25 (5 O) 3.50 0.42 0.08", "O 157 (In3Zn) 3.56 0.62 0.11", "In 10 (6 O) 3.80 0.03 0.15", "Ga 48 (4 O) 3.83 0.05 0.11", "In 3 (6 O) 3.92 0.20 0.07", "In 5 (6 O) 3.98 -0.30 0.12"]}, "initial-state_shifts_in_r²SCAN_of_the_cell's_98_O": {"mean_change_from_the_perfect_film_of_the_13_within_4_Å_eV": 0.21, "greatest_eV": {"here": 0.88, "at_the_same_sites_in_the_perfect_film": 0.77}, "number_over_+0.8_eV": {"here": 2, "at_the_same_sites_in_the_perfect_film": 0}}, "rough_addition_to_the_shifts_beside_the_defect_if_it_were_alone,_with_no_background_or_free_carriers,_as_a_point_charge_in_the_film's_calculated_static_permittivity_eV": 0.18, "mean_seconds_for_one_hole_on_16_vCPUs,_with_the_last_two_starting_from_r²SCAN's_orbitals": {"the start in PBEsol": 280, "r²SCAN": 434, "LAK": 498, "HSE06": 2492}, "run_times": ["r²SCAN ground state, with core levels and field gradients, in VASP, 2 runs (171 atoms): 874 to 950 s each on 16 vCPUs (AMD EPYC).", "single points with a core hole in r²SCAN, then LAK, then HSE06, in VASP, 2 runs (171 atoms): 3,082 to 4,330 s each on 16 vCPUs (AMD EPYC, Intel Xeon).", "LAK ground state, with core levels and field gradients, in VASP (171 atoms): 930 s on 16 vCPUs (Intel Xeon).", "HSE06 ground state, with core levels and field gradients, in VASP (171 atoms): 3,814 s on 16 vCPUs (AMD EPYC)."]}